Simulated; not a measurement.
{"material": "amorphous La₀.₇B₀.₃O₁.₅ on GaAs", "family": "amorphous insulators on silicon, germanium and other cubic channels", "design": {"channel": "GaAs", "host": "La", "guest": "B", "share": 0.3, "nitrogen": 0}, "what": "one cell of amorphous La₀.₇B₀.₃O₁.₅", "formula": "La28B12O60", "method": "Quenched from the melt with the learned potential PET-MAD, which also gave the vibrations, and relaxed with its cell in r²SCAN (our DFT code). The gap with vibrations is from one snapshot, so its difference from the gap at rest is noisy. A gap is at Γ. It passes over one filled level for every 20 anions, and up to as many empty ones that are spread over fewer than ten atoms. The optical permittivity is from r²SCAN in VASP.", "check_against_measurements": {"summary": "This method failed its check, against internal photoemission from one group on 12 channels and photoemission from seven groups on silicon. Between channels, a change in the insulator's conduction edge over the channel's valence edge was 0.68 eV off (root mean square), where 0.5 was allowed and predicting no change gives 0.70. A change of insulator was 0.69 eV off for electrons, against 0.64, and 0.87 for holes, against 0.92. Without silica, both were about twice as far off as predicting no change. Against internal photoemission, the conduction edges of insulators other than silica lay 0.5 eV too low on silicon, on average, and 0.5 eV too high on germanium. Barriers for holes were 0.7 eV too high on average, and Al₂O₃'s and HfO₂'s on silicon 0.9 to 2.3 eV too high. Nine of the alloy channels weren't compared, SiGe among them. The channel's gap, which the barrier for electrons subtracts, is unchecked, as are the density, the permittivity and the bonds.", "properties": {}}, "caveats": ["By our own rule, a cell is partly crystallised if its cations' strongest Bragg peak is over half a perfect crystal's. Glassy ones have 0.15 to 0.4 of it, and some lie between.", "The hybrid's gaps of these glasses can miss those of real films by about 2 eV either way. Silica's is 9.9 eV against a measured 8.9 (Afanas'ev and Stesmans, 2000)."], "quench_ps": 13.8, "partly_crystallised": false, "density_g_cm3": 5.464, "optical_permittivity_zz": 3.714, "gap_ev": {"r2scan": 4.296, "hse06": 5.377, "dielectric_dependent_pbe0": 6.291, "dielectric_dependent_pbe0_with_vibrations": 6.082}, "cations": {"B": {"anions_around": 3.0, "median_bond_angstrom": 1.374}, "La": {"anions_around": 7.357, "median_bond_angstrom": 2.519}}, "largest_force_left_ev_angstrom": 0.048, "structure_from_learned_potential": {"lattice_angstrom": [[11.442, 0.0, 0.0], [0.0, 11.442, 0.0], [0.0, 0.0, 11.442]], "sites_fractional": [["O", 0.1502, 0.8791, 0.9416], ["La", 0.3769, 0.2066, 0.1784], ["O", 0.5455, 0.6101, 0.0367], ["O", 0.857, 0.6016, 0.2227], ["La", 0.7556, 0.2645, 0.266], ["La", 0.7773, 0.5163, 0.5027], ["O", 0.1632, 0.9565, 0.2818], ["La", 0.426, 0.7112, 0.4674], ["O", 0.7616, 0.3272, 0.6071], ["O", 0.9, 0.1582, 0.1], ["B", 0.9001, 0.8762, 0.5412], ["O", 0.6114, 0.0711, 0.8887], ["La", 0.6694, 0.9194, 0.4314], ["O", 0.9298, 0.3579, 0.1541], ["O", 0.0613, 0.608, 0.2324], ["B", 0.2832, 0.0819, 0.938], ["B", 0.0477, 0.8251, 0.9105], ["La", 0.2707, 0.547, 0.1909], ["O", 0.6348, 0.4546, 0.2198], ["La", 0.122, 0.7112, 0.4302], ["O", 0.8052, 0.833, 0.6013], ["O", 0.6279, 0.8221, 0.7839], ["La", 0.9532, 0.5445, 0.0339], ["B", 0.1272, 0.1956, 0.5293], ["O", 0.6409, 0.1048, 0.6936], ["O", 0.1054, 0.0897, 0.5783], ["O", 0.3807, 0.3485, 0.0258], ["O", 0.5936, 0.4082, 0.4193], ["O", 0.9727, 0.5735, 0.5366], ["La", 0.3487, 0.3752, 0.4424], ["La", 0.5814, 0.2437, 0.5545], ["O", 0.001, 0.2883, 0.9715], ["B", 0.561, 0.4598, 0.3139], ["O", 0.5862, 0.2124, 0.1299], ["O", 0.95, 0.763, 0.3199], ["O", 0.8942, 0.1354, 0.7815], ["O", 0.2342, 0.1105, 0.8233], ["O", 0.8805, 0.9652, 0.4634], ["O", 0.2571, 0.8453, 0.5137], ["La", 0.2865, 0.8807, 0.1425], ["La", 0.4733, 0.9445, 0.7518], ["B", 0.8471, 0.8515, 0.0279], ["B", 0.2847, 0.1646, 0.7171], ["O", 0.217, 0.1289, 0.0269], ["O", 0.3933, 0.5199, 0.6029], ["O", 0.9792, 0.884, 0.8252], ["La", 0.946, 0.6772, 0.7117], ["O", 0.9551, 0.8827, 0.0718], ["La", 0.2392, 0.6698, 0.8704], ["La", 0.6597, 0.6381, 0.8496], ["O", 0.017, 0.4736, 0.7933], ["O", 0.7011, 0.1426, 0.4341], ["O", 0.4527, 0.5135, 0.3099], ["O", 0.6316, 0.2721, 0.8264], ["O", 0.0335, 0.7059, 0.917], ["O", 0.147, 0.6769, 0.6814], ["O", 0.1937, 0.5091, 0.428], ["La", 0.6776, 0.6951, 0.1987], ["B", 0.9542, 0.6604, 0.2589], ["O", 0.514, 0.8083, 0.0863], ["O", 0.4404, 0.2041, 0.3923], ["O", 0.3061, 0.7264, 0.2997], ["B", 0.6275, 0.156, 0.8071], ["O", 0.2523, 0.352, 0.2504], ["O", 0.2636, 0.2784, 0.7015], ["La", 0.5998, 0.0037, 0.0881], ["O", 0.381, 0.0202, 0.9535], ["B", 0.4066, 0.5092, 0.723], ["La", 0.2099, 0.3467, 0.9187], ["O", 0.1621, 0.5117, 0.0164], ["La", 0.5763, 0.3855, 0.0066], ["O", 0.7807, 0.557, 0.7086], ["O", 0.7673, 0.4716, 0.951], ["O", 0.351, 0.6885, 0.0465], ["La", 0.1695, 0.9097, 0.6798], ["O", 0.2066, 0.2124, 0.4423], ["O", 0.509, 0.5206, 0.7814], ["La", 0.8431, 0.3573, 0.794], ["O", 0.3319, 0.8175, 0.7668], ["La", 0.144, 0.4715, 0.6349], ["O", 0.0084, 0.8351, 0.5658], ["O", 0.9499, 0.1698, 0.3426], ["O", 0.6185, 0.715, 0.3955], ["O", 0.4897, 0.9095, 0.518], ["O", 0.0536, 0.2921, 0.5519], ["La", 0.8835, 0.1703, 0.5384], ["La", 0.0497, 0.3574, 0.3366], ["La", 0.7773, 0.9582, 0.7807], ["B", 0.4702, 0.7021, 0.0531], ["O", 0.3037, 0.4926, 0.7887], ["B", 0.944, 0.2681, 0.0765], ["O", 0.35, 0.0923, 0.6486], ["O", 0.8568, 0.3776, 0.3925], ["O", 0.7115, 0.908, 0.2336], ["O", 0.4146, 0.0069, 0.2269], ["La", 0.0066, 0.0716, 0.941], ["La", 0.3216, 0.025, 0.4271], ["O", 0.8054, 0.7384, 0.0175], ["La", 0.9661, 0.9797, 0.2652], ["O", 0.7826, 0.9441, 0.9833]]}, "structure_after_r2scan": {"lattice_angstrom": [[11.67, 0.029, -0.097], [0.029, 11.263, 0.027], [-0.097, 0.027, 11.514]], "sites_fractional": [["O", 0.1442, 0.8781, 0.9398], ["La", 0.3829, 0.2116, 0.1844], ["O", 0.5474, 0.6122, 0.0334], ["O", 0.8621, 0.6064, 0.2127], ["La", 0.7619, 0.27, 0.26], ["La", 0.7802, 0.5212, 0.5002], ["O", 0.165, 0.9585, 0.2806], ["La", 0.4295, 0.7123, 0.4607], ["O", 0.7674, 0.3284, 0.6026], ["O", 0.9078, 0.1559, 0.103], ["B", 0.8996, 0.8773, 0.538], ["O", 0.6039, 0.071, 0.8834], ["La", 0.6684, 0.9209, 0.4255], ["O", 0.9373, 0.3582, 0.1556], ["O", 0.0622, 0.5993, 0.238], ["B", 0.2819, 0.0778, 0.9438], ["B", 0.0443, 0.8225, 0.907], ["La", 0.2704, 0.5462, 0.191], ["O", 0.6336, 0.4579, 0.2193], ["La", 0.1227, 0.7116, 0.4326], ["O", 0.8072, 0.8363, 0.5994], ["O", 0.6255, 0.8212, 0.7807], ["La", 0.9541, 0.5413, 0.0309], ["B", 0.1266, 0.1968, 0.5331], ["O", 0.6351, 0.1033, 0.6899], ["O", 0.1005, 0.0884, 0.5771], ["O", 0.3804, 0.3519, 0.03], ["O", 0.5976, 0.4176, 0.4193], ["O", 0.9739, 0.5727, 0.5355], ["La", 0.3497, 0.3779, 0.4476], ["La", 0.5917, 0.2486, 0.5464], ["O", 0.0052, 0.2879, 0.975], ["B", 0.5615, 0.4625, 0.3119], ["O", 0.588, 0.2137, 0.1272], ["O", 0.9566, 0.7631, 0.3169], ["O", 0.8908, 0.1342, 0.7828], ["O", 0.2271, 0.1107, 0.8332], ["O", 0.8784, 0.9634, 0.4559], ["O", 0.2576, 0.8444, 0.5165], ["La", 0.2893, 0.8858, 0.1424], ["La", 0.4701, 0.9433, 0.7534], ["B", 0.8444, 0.855, 0.0238], ["B", 0.2748, 0.1599, 0.7253], ["O", 0.2224, 0.1231, 0.0358], ["O", 0.3982, 0.5124, 0.6119], ["O", 0.9743, 0.8821, 0.8236], ["La", 0.9465, 0.6766, 0.71], ["O", 0.9505, 0.8817, 0.0712], ["La", 0.2372, 0.6699, 0.8745], ["La", 0.6593, 0.6356, 0.8475], ["O", 0.0145, 0.4712, 0.7929], ["O", 0.7054, 0.1466, 0.4252], ["O", 0.451, 0.5076, 0.3051], ["O", 0.6321, 0.2736, 0.8206], ["O", 0.0316, 0.7021, 0.9155], ["O", 0.1451, 0.679, 0.6856], ["O", 0.197, 0.5112, 0.4378], ["La", 0.6811, 0.6951, 0.1931], ["B", 0.9586, 0.6593, 0.256], ["O", 0.5133, 0.8101, 0.0886], ["O", 0.4404, 0.2047, 0.3992], ["O", 0.307, 0.7279, 0.3002], ["B", 0.6232, 0.1561, 0.8015], ["O", 0.2504, 0.3513, 0.2552], ["O", 0.2558, 0.2758, 0.7085], ["La", 0.5993, 0.0047, 0.0823], ["O", 0.3795, 0.0156, 0.9534], ["B", 0.4072, 0.5037, 0.7319], ["La", 0.2109, 0.3428, 0.9236], ["O", 0.1619, 0.5115, 0.0177], ["La", 0.5723, 0.3855, 0.9996], ["O", 0.7792, 0.5607, 0.7062], ["O", 0.7676, 0.4679, 0.9503], ["O", 0.3542, 0.6875, 0.0481], ["La", 0.169, 0.9078, 0.6807], ["O", 0.2098, 0.2162, 0.4538], ["O", 0.507, 0.5106, 0.7944], ["La", 0.8409, 0.3553, 0.7926], ["O", 0.3314, 0.8166, 0.7733], ["La", 0.1441, 0.4692, 0.6409], ["O", 0.0068, 0.8372, 0.5644], ["O", 0.9556, 0.1724, 0.3432], ["O", 0.6215, 0.7131, 0.3892], ["O", 0.4888, 0.9074, 0.5087], ["O", 0.0529, 0.2943, 0.5524], ["La", 0.8882, 0.1701, 0.5319], ["La", 0.052, 0.3644, 0.341], ["La", 0.7733, 0.9583, 0.7779], ["B", 0.4711, 0.7028, 0.0533], ["O", 0.3041, 0.4915, 0.7934], ["B", 0.9512, 0.2669, 0.0795], ["O", 0.3324, 0.0817, 0.6576], ["O", 0.8575, 0.3826, 0.3877], ["O", 0.7083, 0.9086, 0.2299], ["O", 0.4133, 0.0095, 0.229], ["La", 0.0032, 0.0689, 0.9406], ["La", 0.3183, 0.0252, 0.4282], ["O", 0.8002, 0.742, 0.0086], ["La", 0.9707, 0.9805, 0.264], ["O", 0.7835, 0.9525, 0.9803]]}, "run_times": ["r²SCAN and HSE06 on the channel's crystal in our DFT code (8 atoms): 46 s on 16 vCPUs (Intel Xeon).", "melt, quench and vibrations of the glass with PET-MAD, 6 runs (100 atoms): 1,218 to 2,133 s each on 4 vCPUs (AMD EPYC, Intel Xeon).", "r²SCAN relaxation of the glass in our DFT code, 6 runs (100 atoms): 133 to 934 s each on 16 vCPUs (AMD EPYC, Intel Xeon).", "levels of the glass in our DFT code, once with HSE06 and twice with dielectric-dependent PBE0, 6 runs (100 atoms): 219 to 405 s each on 16 vCPUs (AMD EPYC, Intel Xeon).", "melt and quench of the insulator on the channel with PET-MAD, 10 runs (225 atoms): 486 to 1,730 s each on 16 vCPUs (AMD EPYC, Intel Xeon).", "r²SCAN relaxation of the stack in our DFT code, 10 runs (225 atoms): 354 to 551 s each on 16 vCPUs (AMD EPYC)."]}